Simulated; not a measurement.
{"formula": "Ca2MgAs2", "space_group": "Cmc2_1", "property": "point defect", "of": {"defect": "La on Ca's site", "site": ["Ca", "4a", 0, 0.2013, 0.3364]}, "method": {"name": "DD-RSH-CAM supercell at one k-point, with the atoms held where r²SCAN+rVV10 left them after a search in PBEsol, and corrected for its size", "program": "VASP 6.6.1, with our DFT code for the band gap and the permittivities, and pydefect 0.10.1 for the correction", "known_error": "Seventeen donors' levels were 0.19 eV from measured ones on average, but the six deeper than 0.1 eV were 0.4 off and the worst 1.7."}, "notes": ["Charges from +1 to −1 were calculated, in a supercell of 50 atoms whose images lie 11.0 Å apart. There, at one mean-value k-point, away from Γ, VASP relaxed eleven defect structures with PBEsol, and then, with r²SCAN+rVV10, the best at each charge that the defect held. A relaxation stops, often at its first step in the second functional, once it is predicted to gain under 4 meV more in the first or 8 meV in the second, and that gain is counted. One that runs out of steps may have up to 50 meV left. The size correction (after Kumagai and Oba) uses a static permittivity of 14.3 to 15.1 by axis. Of two sites it is on the one that is lowest at a charge of +1, by 0.25 eV in PBEsol. Its other charges were started only there, and on another site its levels may differ.", "Only the nearest neighbours are listed, so longer bonds may be left out.", "A shallow level's depth isn't the hybrid's own, since the model takes its mass and permittivity from the study in r²SCAN.", "The remaining notes are on the crystal's structure and ground state.", "The gap in r²SCAN+rVV10 is typically 20 to 30% too narrow, by our tests."], "caution": "Some of these results are doubtful; see the notes after them.", "structure": {"cell": {"a": 4.284, "b": 16.198, "c": 7.205}, "sites": [["Ca", "4a", 0, 0.0345, 0], ["Ca", "4a", 0, 0.2013, 0.3364], ["Mg", "4a", 0, 0.4022, 0.157], ["As", "4a", 0, 0.1767, 0.7513], ["As", "4a", 0, 0.4383, 0.7918]], "relaxed_in": "r²SCAN+rVV10", "starting_structure": "a calculated one, made by putting other elements into a structure from the Materials Project or the Crystallography Open Database and relaxing it with the learned potential PET-OMat"}, "values": {"host_band_gap_eV": 2.09, "stable_charges": [1, 0], "transition_levels": [{"charges": "+1/0", "above_valence_band_eV": 2.07, "below_conduction_band_eV": 0.02, "kind": "shallow donor"}]}, "ground_state": {"method": "r²SCAN+rVV10", "program": "our DFT code", "energy_above_hull_meV_per_atom": 0, "magnetic_order": "none"}, "notes_on_the_results": {"notes": ["VASP then ran DD-RSH-CAM on two of the defect's structures and on the perfect cell, with the atoms held. Those are the states that were stable in r²SCAN or might become so, with any other spin that lay lowest in PBEsol but that neither of the two could hold, and the hybrid hasn't tested any other charge. The valence-band top is the perfect cell's highest level, moved by r²SCAN's step from its k-point to the true top, and the gap of 2.1 eV is DD-RSH-CAM's by our DFT code. DD-RSH-CAM's share of exact exchange falls from 100% at short range to 13% at long range, which is the inverse of the crystal's electronic permittivity, and is half way between at 0.4 Å.", "As the Fermi level rises through the gap, the defect's charge goes from +1 to 0. (+1/0) is shallow: no deeper state of its electron was found, and a hydrogen-like model with a calculated band mass of 0.37 free-electron masses binds it by roughly 0.023 eV. No negative state was found to be stable in the gap.", "Counting from the valence-band top, the study from r²SCAN+rVV10's energies, in HSE06's gap of 1.9 eV, has (+1/0) shallow, about 0.023 eV from the conduction-band bottom by a hydrogen-like model.", "At a charge of +1, it has 5 As at 2.98 to 3.10 Å, 3 Mg at 3.55 to 3.64 Å and 1 Ca at 3.65 Å, where Ca had 5 As at 2.98 to 3.13 Å, 3 Mg at 3.50 to 3.57 Å and 1 Ca at 3.63 Å.", "Where La has a partly filled d or f shell, its levels are less sure, since its structures and spins come from semilocal functionals, and a hybrid too can misplace such a shell. At a charge of −1 the extra electrons spread widely from each of the search's usual starting structures that settled in PBEsol, whose conduction band lies too low. So four distorted starting structures were relaxed again at a k-point where that band lies 0.09 eV higher. None gave a settled structure with those electrons localised in the gap. A DX centre isn't ruled out."]}, "run_times": {"this_property": ["Our DFT code, r²SCAN DFPT permittivity and Born charges with their ground state (10 atoms, 60 k-points, further k-points of its own for the field's response): 27 s on 16 vCPUs (AMD EPYC).", "Our DFT code, RPA@r²SCAN dielectric matrix at one q-point with its ground state (10 atoms, 4 k-points, 1,043 empty bands, 150 eV screening cutoff): 26 s on 16 vCPUs (AMD EPYC).", "Our DFT code, DD-RSH-CAM single point (10 atoms, 48 k-points): 48 s on 16 vCPUs (AMD EPYC).", "Our DFT code, DD-RSH-CAM's screened stand-in single point with band energies (10 atoms, 48 k-points, bands at 2 k-points): 56 s on 16 vCPUs (AMD EPYC).", "Our DFT code, r²SCAN single point, 2 runs (10 atoms): 10 s (48 k-points) and 23 s (162 k-points) on 4 vCPUs (AMD EPYC).", "Our DFT code, r²SCAN single point with band energies, 4 runs (10 atoms, 48 k-points): from 9 s (bands at 7 k-points) to 32 s (bands at 67 k-points) on 4 vCPUs (AMD EPYC), summing to 66 s.", "Our DFT code, HSE06 single point with band energies (10 atoms, 48 k-points, bands at 2 k-points): 75 s on 16 vCPUs (AMD EPYC).", "Our DFT code, r²SCAN single point with band energies (10 atoms, 80 k-points, bands at 4 k-points): 14 s on 4 vCPUs (AMD EPYC).", "Our DFT code, r²SCAN DFPT Γ-point phonons, permittivity and Born charges with their ground state (10 atoms, 60 k-points, further k-points of its own for the field's response): 41 s on 16 vCPUs (AMD EPYC).", "pydefect, finite-size charge corrections, 12 runs: 2 to 3 s each on 4 vCPUs, summing to 26 s.", "Its runs, timed or not, include those on the perfect crystal, and the semilocal search for the defect's structures."]}}